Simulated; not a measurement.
{"formula": "Ba3PtAg", "space_group": "Cmmm", "property": "orbital make-up of the electronic states", "method": {"name": "r²SCAN, with Löwdin's projections of the states", "program": "our DFT code", "known_error": "In our tests on 61 crystals, our DFT code and VASP agreed within 0.05 eV on a centre and 1 point on a share nine times in ten, but another choice of orbitals often changes a share by 10 to 60% of itself, and typically moves a centre by 0.1 eV, or by 0.3 for an early metal's d and 0.7 for a metal's p."}, "notes": ["Our DFT code projects the states on free atoms' orbitals, made orthogonal by Löwdin's method, and our own script averages over energy, so counts and shares are approximate.", "A shell's centre is the mean energy of the middle 80% of its filled states, over all its element's atoms, and its marks are the means around their 10% and 90% points. Its count includes its share of the bonds, so a formally empty shell has one too.", "Energies are from the Fermi level, and states are counted down to −12 eV, or −17 for Ba 5p. A shell may have gaps between its marks, so its centre is a mean and needn't be a level. Weight in a distant band can pull a mark far out, and the centre too.", "Densities of states are of both spins, and are converged to about 5%, except beside narrow peaks and in dips. Those at the Fermi level are averaged over about 0.1 eV, so beside a steep edge they take in its tail.", "The rest of the states lies in shells that aren't named, such as most elements' outer s, or in no orbital, as between the atoms. Most metals' empty p shells aren't projected on, so their neighbours' counts and shares take in part of that weight.", "The empty d shell of Ba is projected on for the shares, and not for the counts.", "The d shell of Ba is wide enough to take in part of the neighbours' states, so its weight at the Fermi level can be too high.", "These states are calculated without spin–orbit coupling, which would split Ba 5p and Pt 5d."], "structure": {"cell": {"a": 11.291, "b": 15.827, "c": 4.557}, "sites": [["Ba", "4i", 0, 0.3412, 0], ["Ba", "8q", 0.1855, 0.1257, 0.5], ["Pt", "4e", 0.25, 0.25, 0], ["Ag", "2a", 0, 0, 0], ["Ag", "2c", 0.5, 0, 0.5]], "relaxed_in": "r²SCAN", "starting_structure": "a calculated one from the Alexandria database"}, "values": {"filled_shells": {"Ba 5p": {"electrons_per_atom": 6.0, "centre_eV": -14.32, "lower_mark_eV": -14.6, "upper_mark_eV": -14.1}, "Pt 5d": {"electrons_per_atom": 9.5, "centre_eV": -3.06, "lower_mark_eV": -3.3, "upper_mark_eV": -2.8}, "Ag 4d": {"electrons_per_atom": 9.9, "centre_eV": -4.77, "lower_mark_eV": -4.9, "upper_mark_eV": -4.7}}, "states_at_the_fermi_level_per_eV_per_atom": 0.54, "mean_states_per_eV_per_atom_in_ranges_from_the_fermi_level": {"−1.5 to 0 eV": 0.4, "−0.3 to 0 eV": 0.43, "0 to 0.3 eV": 0.77, "0 to 1.5 eV": 1.11}, "shares_at_the_fermi_level_percent": {"Ba 5d": 66, "Pt 5d": 2, "Ag 4d": 1, "the rest": 31}, "states_at_the_fermi_level_per_eV_per_atom_of_its_element": {"Ba 5d": 0.6, "Pt 5d": 0.048, "Ag 4d": 0.014}}, "ground_state": {"method": "r²SCAN", "program": "our DFT code", "energy_above_hull_meV_per_atom": 66, "magnetic_order": "none"}, "notes_on_the_results": {"notes": ["Within 1.5 eV of the Fermi level the density of states, per eV and atom and averaged over about 0.1 eV, is highest (1.57) at +1.20 eV. Unaveraged, it is under 0.002, as in a gap or a very light band, from about −1.93 to −1.18 eV."]}, "run_times": {"this_property": ["Our DFT code, r²SCAN single point with density of states, 2 runs (10 atoms, 128 k-points, 735-point k-mesh for the density of states): 26 to 35 s each on 16 vCPUs (AMD EPYC).", "Of these, the runs added for the analysis of the shells (methods run: r²SCAN) used 9.3 vCPU-minutes.", "Of these, the runs added for the analysis of the Fermi level (methods run: r²SCAN) used 6.9 vCPU-minutes.", "A calculation may also rest on runs that weren't added for it."]}}